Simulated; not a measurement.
{"material": "HfO2 with Si on 6.25% of the cation sites, as a (001) film at +1% biaxial strain", "wanted": "its permittivity, stiffness and piezoelectric constants", "series": ["Fluorite oxides with 2 Si on cation sites, in a cell of 32 formula units, as a (001) film at +1% strain: the host changes", "HfO2 with 2 Si on cation sites, in a cell of 32 formula units, as a (001) film: the strain changes", "HfO2 with 2 X on cation sites, in a cell of 32 formula units, as a (001) film at +1% strain: the element X changes"], "method": "Plane-wave PAW DFT in our DFT code, at 0 K, in a neutral periodic cell of 32 formula units, Hf30Si2O64, with a smooth cutoff centred at 570 eV (510 in HSE06). Structures were searched with the learned potential PET-MAD, and relaxed on the forces of r²SCAN+rVV10. The cations are in one fixed quasi-random arrangement. The search for the tetragonal phase leans against forms in which Hf and Zr lose their eighth bond, so such a form can lie lower. The film is a bulk cell with no surfaces, whose plane is held at this strain from the same composition's stress-free polar phase (positive is tensile). It can stretch and shear out of that plane. The other phases are clamped to that plane, each in the lowest of the orientations that fit it best. One that wasn't found may last in an orientation that fits less well. Values in r²SCAN, PBEsol and LDA are each relaxed again in that functional, on its own lattice. Gaps are between the last filled and the first empty level on four k-points that include Γ, after a search for lower electronic states, and HSE06's are on the r²SCAN+rVV10 structures. Optical permittivities and Born charges are by perturbation theory, on k-points that our DFT code refines. The ions' harmonic response, the stiffness and the Berry phases are by finite differences on the k-point (¼, ¼, ¼).", "definitions": "Permittivities are relative and at fixed strain, stiffnesses are at fixed field, and piezoelectric constants are the proper ones. All are those of one domain, with no part from moving walls, hopping defects or a change of phase. Axes 1, 2 and 3 are x, y and z, which lie along or near each cell's a, b and c. In the polar phase a is the long axis, and c points along the polarisation as counted from the fluorite structure. The tetragonal phase has a cell like the fluorite's, and its fourfold axis is that of its largest shift, which is usually a. d33f is along the normal of the film, with the plane across it clamped. A mean is a third of the trace. Stiffnesses are the slopes of the stress in the strained state, and C13 is that of σ3. The effective polar frequency is that at which one vibration with all the Born charges' strength would give the ions' part of the permittivity. The shifts are means along axis 3, for a field or a strain along it, and linearity is tested only there. Coordinations are Hoppe's effective ones.", "known_errors": ["Mean errors of r²SCAN+rVV10 against measurements at room temperature, with marks that were set beforehand: monoclinic and polar fluorites' static permittivity, 17% on 4 values (mark 25%); bulk yttria-stabilised zirconia's static permittivity, 21% on 4 values (mark 20%) and 44% on 1 change with doping, which misses; doped tetragonal and cubic films' static permittivity, 41% on 6 values (mark 25%), which misses; yttria-stabilised zirconia's optical permittivity, 9% on 1 value (mark 10%).", "For HfO2 and its alloys alone, the sizes were off by these amounts: static permittivity −31 to +145% (8 values).", "For ZrO2 and its alloys alone, the sizes were off by these amounts: static permittivity −11 to +27% (6 values); optical permittivity +9% (1 value).", "Laboratories differ by up to about half on these permittivities. Stiffnesses, piezoelectric constants, strained films and uncompensated vacancies weren't checked against measurements.", "Against denser k-meshes, in one or two doped cells, the semilocal permittivities, stiffnesses and e33 moved by 0.2% at most, and the shears' e by under 2%, but the one k-point splits tetragonal HfO2's two equal principal values by up to 6%.", "In 16 polar cells VASP, along our DFT code's patterns of shifts, differed on average by 2.9% in the ions' part of ε33, 3.7% in e33 and 0.6% in C33.", "In 3 doped hafnias, the standard deviation between two or three quasi-random arrangements was 0 to 2% in the monoclinic phase's mean static permittivity, 1 to 5% in the polar one's, 18 to 39% in the tetragonal one's and 7 to 43% in e33.", "In 5 doped zirconias, the standard deviation between two or three quasi-random arrangements was 0 to 1% in the monoclinic phase's mean static permittivity, 1 to 10% in the polar one's, 2 to 7% in the tetragonal one's and 3 to 32% in e33."], "doubts": ["Some of these results are doubtful; see the notes after them."], "phases": {"polar orthorhombic (Pca2₁)": {"mean_static_permittivity": {"r²SCAN+rVV10": 24.1, "PBEsol": 25.5, "LDA": 23.8}, "static_permittivity_normal_to_the_film": {"r²SCAN+rVV10": 26.4, "PBEsol": 27.1, "LDA": 25.0}, "static_permittivity_11_22_33": {"r²SCAN+rVV10": [18.6, 27.4, 26.4], "PBEsol": [19.9, 29.4, 27.1], "LDA": [19.1, 27.3, 25.0]}, "mean_optical_permittivity": {"r²SCAN+rVV10": 4.62, "PBEsol": 5.01, "LDA": 5.04}, "e33_C_per_m2": {"r²SCAN+rVV10": -1.88, "PBEsol": -1.8, "LDA": -1.66}, "e31_C_per_m2": {"r²SCAN+rVV10": -2.66, "PBEsol": -2.62, "LDA": -1.94}, "e32_C_per_m2": {"r²SCAN+rVV10": -1.37, "PBEsol": -1.4, "LDA": -1.31}, "e15_C_per_m2": {"r²SCAN+rVV10": -0.62, "PBEsol": -0.65, "LDA": -0.41}, "e24_C_per_m2": {"r²SCAN+rVV10": 0.63, "PBEsol": 0.68, "LDA": 0.82}, "d33f_pm_per_V": {"r²SCAN+rVV10": -4.99, "PBEsol": -5.16, "LDA": -4.3}, "C11_C22_C33_GPa": {"r²SCAN+rVV10": [246, 387, 385], "PBEsol": [239, 362, 367], "LDA": [306, 384, 391]}, "C23_C13_C12_GPa": {"r²SCAN+rVV10": [140, 79, 101], "PBEsol": [132, 80, 97], "LDA": [142, 111, 119]}, "C44_C55_C66_GPa": {"r²SCAN+rVV10": [83, 42, 85], "PBEsol": [78, 36, 79], "LDA": [83, 57, 90]}, "gap_eV": {"r²SCAN+rVV10": 4.9, "PBEsol": 4.33, "LDA": 4.3, "HSE06": 6.08}, "lattice_constants_A": {"r²SCAN+rVV10": [5.323, 5.037, 4.996], "PBEsol": [5.317, 5.038, 4.994], "LDA": [5.259, 4.998, 4.949]}, "no_value": {"r²SCAN": "It relaxed to a structure nearer to the monoclinic phase. It ended 0.20 Å rms from the pure monoclinic phase, with 0 atoms over 0.7 Å from its sites, and 28% of the way to the Pbcn phase."}, "what_explains_them_in_r²SCAN+rVV10": {"angles_deg": [90.4, 89.2, 90.0], "volume_per_cation_site_A3": 33.49, "density_g_per_cm3": 9.971, "by_element": {"Si": {"coordination": 4.9, "bond_A": 1.758, "bader_charge_e": 3.3, "mean_born_charge_e": 4.21, "shift_against_O_pm_per_MV_per_cm": 0.48, "shift_against_O_pm_per_percent_of_strain": -0.4}, "Hf": {"coordination": 6.3, "bond_A": 2.117, "bader_charge_e": 2.73, "mean_born_charge_e": 5.18, "shift_against_O_pm_per_MV_per_cm": 0.96, "shift_against_O_pm_per_percent_of_strain": -1.28}, "O": {"coordination": 3.0, "bond_A": 2.074, "bader_charge_e": -1.38, "mean_born_charge_e": -2.56}}, "mean_stress_in_the_plane_GPa": 3.6, "anions'_mean_polar_shift_A": 0.187, "effective_polar_frequency_per_cm": 284, "ions'_part_of_the_permittivity_33": {"linear": 21.7, "between fields of ±1 MV/cm": 21.8}, "with_the_ions_clamped": {"e33_C_per_m2": 0.47, "C33_GPa": 460}, "ions'_part_of_e33_C_per_m2": {"linear": -2.35, "between strains of ±0.5%": -2.36}}}, "tetragonal (P4₂/nmc)": {"orientation": "It has its fourfold axis in the film's plane.", "mean_static_permittivity": {"r²SCAN+rVV10": 24.6, "r²SCAN": 23.2, "PBEsol": 24.5, "LDA": 25.6}, "static_permittivity_normal_to_the_film": {"r²SCAN+rVV10": 27.7, "r²SCAN": 26.0, "PBEsol": 27.5, "LDA": 28.7}, "static_permittivity's_principal_values": {"r²SCAN+rVV10": [18.1, 26.3, 29.4], "r²SCAN": [17.8, 24.2, 27.6], "PBEsol": [18.5, 24.6, 30.4], "LDA": [18.7, 26.7, 31.5]}, "mean_optical_permittivity": {"r²SCAN+rVV10": 4.58, "r²SCAN": 4.54, "PBEsol": 4.95, "LDA": 4.99}, "gap_eV": {"r²SCAN+rVV10": 5.06, "r²SCAN": 5.07, "PBEsol": 4.48, "LDA": 4.44, "HSE06": 6.25}, "lattice_constants_A": {"r²SCAN+rVV10": [5.323, 5.037, 5.01], "r²SCAN": [5.351, 5.047, 5.029], "PBEsol": [5.317, 5.038, 5.017], "LDA": [5.259, 4.998, 4.967]}, "share_of_Hf_and_Zr_with_eight_bonds_of_those_that_vacancies_allow": {"r²SCAN+rVV10": 0.3, "r²SCAN": 0.13, "PBEsol": 0.13, "LDA": 0.33}, "what_explains_them_in_r²SCAN+rVV10": {"angles_deg": [89.7, 85.5, 90.0], "volume_per_cation_site_A3": 33.48, "density_g_per_cm3": 9.974, "by_element": {"Si": {"coordination": 4.0, "bond_A": 1.668, "bader_charge_e": 3.31, "mean_born_charge_e": 3.91, "shift_against_O_pm_per_MV_per_cm": 0.62}, "Hf": {"coordination": 6.3, "bond_A": 2.118, "bader_charge_e": 2.73, "mean_born_charge_e": 5.14, "shift_against_O_pm_per_MV_per_cm": 0.98}, "O": {"coordination": 2.9, "bond_A": 2.063, "bader_charge_e": -1.38, "mean_born_charge_e": -2.53}}, "mean_stress_in_the_plane_GPa": 2.6, "anions'_mean_tetragonal_shift_along_a_b_c_A": [0.37, 0.0, 0.04], "effective_polar_frequency_per_cm": 276, "ions'_part_of_the_permittivity_33": {"linear": 23.0, "between fields of ±1 MV/cm": 23.2}}}, "monoclinic (P2₁/c)": {"orientation": "It has its long axis (when stress-free) in the film's plane and its twofold axis in the film's plane.", "mean_static_permittivity": {"r²SCAN+rVV10": 17.4, "r²SCAN": 17.4, "PBEsol": 18.1, "LDA": 17.2}, "static_permittivity_normal_to_the_film": {"r²SCAN+rVV10": 19.6, "r²SCAN": 19.9, "PBEsol": 20.6, "LDA": 19.7}, "static_permittivity's_principal_values": {"r²SCAN+rVV10": [14.9, 17.4, 19.8], "r²SCAN": [14.8, 17.3, 20.1], "PBEsol": [15.7, 17.9, 20.7], "LDA": [14.8, 16.9, 19.8]}, "mean_optical_permittivity": {"r²SCAN+rVV10": 4.49, "r²SCAN": 4.46, "PBEsol": 4.86, "LDA": 4.89}, "gap_eV": {"r²SCAN+rVV10": 4.78, "r²SCAN": 4.83, "PBEsol": 4.08, "LDA": 4.0, "HSE06": 5.93}, "lattice_constants_A": {"r²SCAN+rVV10": [5.323, 5.037, 5.127], "r²SCAN": [5.351, 5.047, 5.141], "PBEsol": [5.317, 5.038, 5.129], "LDA": [5.259, 4.998, 5.087]}, "what_explains_them_in_r²SCAN+rVV10": {"angles_deg": [90.2, 99.5, 90.0], "volume_per_cation_site_A3": 33.89, "density_g_per_cm3": 9.852, "by_element": {"Si": {"coordination": 4.5, "bond_A": 1.727, "bader_charge_e": 3.29, "mean_born_charge_e": 4.1, "shift_against_O_pm_per_MV_per_cm": 0.47}, "Hf": {"coordination": 6.5, "bond_A": 2.111, "bader_charge_e": 2.72, "mean_born_charge_e": 5.12, "shift_against_O_pm_per_MV_per_cm": 0.6}, "O": {"coordination": 3.1, "bond_A": 2.068, "bader_charge_e": -1.38, "mean_born_charge_e": -2.53}}, "mean_stress_in_the_plane_GPa": -2.3, "effective_polar_frequency_per_cm": 345, "ions'_part_of_the_permittivity_33": {"linear": 15.0, "between fields of ±1 MV/cm": 15.0}}}}, "changes": {"from": "HfO2 with Si on 6.25% of the cation sites, as a (001) film at 0% biaxial strain", "the polar phase's static permittivity normal to the film": {"r²SCAN+rVV10": 0.5, "PBEsol": 0.1, "LDA": -0.5, "methods_agree_on_the_sign": "no"}, "the polar phase's e33, in C/m²": {"r²SCAN+rVV10": 0.04, "PBEsol": 0.0, "LDA": 0.12, "methods_agree_on_the_sign": "too close to tell"}, "the polar phase's d33 with its plane clamped, in pm/V": {"r²SCAN+rVV10": -0.08, "PBEsol": -0.34, "LDA": 0.19, "methods_agree_on_the_sign": "no"}, "the tetragonal phase's static permittivity normal to the film, with its fourfold axis in the film's plane": {"r²SCAN+rVV10": -4.7, "r²SCAN": -6.0, "PBEsol": -6.2, "LDA": -3.9, "methods_agree_on_the_sign": "yes", "note": "In at least one method the other case's tetragonal cell is far from its pure phase."}, "the monoclinic phase's static permittivity normal to the film, with its long axis (when stress-free) in the film's plane and its twofold axis in the film's plane": {"r²SCAN+rVV10": -0.5, "r²SCAN": -0.7, "PBEsol": -0.3, "LDA": -0.3, "methods_agree_on_the_sign": "yes"}}, "r²SCAN+rVV10_structure_of_the_polar_phase": {"cell_A": [[10.646, 0.0, 0.0], [0.0, 10.075, 0.0], [0.14, -0.077, 9.991]], "fractional_positions": {"Si": "0.9622 0.0127 0.9920; 0.7501 0.5001 0.7346", "Hf": "0.9826 0.9903 0.5021; 0.0142 0.7758 0.7688; 0.0207 0.7631 0.2503; 0.9760 0.5051 0.9950; 0.9918 0.4946 0.5033; 0.0177 0.2551 0.7404; 0.0140 0.2519 0.2421; 0.7608 0.9939 0.7521; 0.7759 0.9934 0.2417; 0.7417 0.7356 0.9793; 0.7389 0.7544 0.5034; 0.7689 0.4913 0.2577; 0.7316 0.2660 0.9935; 0.7434 0.2586 0.5044; 0.4942 0.9917 0.9992; 0.4905 0.9902 0.5025; 0.5063 0.7505 0.7484; 0.5274 0.7541 0.2491; 0.4768 0.4882 0.0071; 0.4807 0.4982 0.4978; 0.5094 0.2563 0.7495; 0.5236 0.2571 0.2567; 0.2663 0.9956 0.7567; 0.2770 0.9888 0.2546; 0.2392 0.7521 0.0056; 0.2313 0.7589 0.5075; 0.2573 0.4946 0.7536; 0.2607 0.4865 0.2534; 0.2316 0.2438 0.0021; 0.2374 0.2516 0.4957", "O": "0.8563 0.8894 0.8937; 0.8859 0.8548 0.6322; 0.8632 0.8573 0.3733; 0.9345 0.9003 0.1260; 0.9100 0.6454 0.8691; 0.8172 0.5839 0.6067; 0.9263 0.6020 0.3467; 0.8255 0.6092 0.1034; 0.8228 0.4089 0.8538; 0.8993 0.3477 0.6125; 0.8661 0.3556 0.3671; 0.8885 0.3581 0.1085; 0.9308 0.1085 0.8426; 0.8238 0.0940 0.5844; 0.9341 0.0958 0.3342; 0.8259 0.0980 0.0666; 0.6093 0.8730 0.8729; 0.6393 0.8916 0.6254; 0.6183 0.8903 0.3754; 0.6668 0.8736 0.1223; 0.6733 0.6230 0.8151; 0.5693 0.6586 0.5741; 0.6796 0.6485 0.3381; 0.5749 0.6490 0.0716; 0.5826 0.3653 0.8964; 0.6537 0.3974 0.6513; 0.6160 0.3888 0.3916; 0.6416 0.3919 0.1353; 0.6770 0.1520 0.8281; 0.5758 0.1602 0.5753; 0.6899 0.1563 0.3270; 0.5797 0.1488 0.0850; 0.3566 0.8596 0.8803; 0.3886 0.8607 0.6312; 0.3672 0.8544 0.3821; 0.4126 0.8629 0.1294; 0.4205 0.5948 0.8342; 0.3215 0.5999 0.5840; 0.4318 0.5906 0.3225; 0.3177 0.5917 0.0847; 0.3416 0.3623 0.8805; 0.3933 0.3649 0.6293; 0.3630 0.3596 0.3794; 0.3903 0.3501 0.1313; 0.4321 0.0925 0.8296; 0.3255 0.0949 0.5801; 0.4371 0.0943 0.3314; 0.3237 0.0868 0.0743; 0.0914 0.9129 0.9052; 0.1382 0.8943 0.6409; 0.1145 0.8910 0.3880; 0.1721 0.8609 0.1530; 0.1698 0.6615 0.8347; 0.0682 0.6550 0.5955; 0.1770 0.6470 0.3433; 0.0746 0.6444 0.0898; 0.0901 0.3992 0.8669; 0.1460 0.3886 0.6210; 0.1102 0.3859 0.3733; 0.1404 0.3779 0.1237; 0.1829 0.1638 0.8186; 0.0764 0.1493 0.5734; 0.1842 0.1554 0.3178; 0.0616 0.1320 0.0663"}}, "notes_on_the_results": {"doubts": ["In r²SCAN+rVV10 and PBEsol the polar cell lies 25 to 27% of the way from the pure phase to the tetragonal phase, so its piezoelectric constants can be far from an undistorted one's.", "In every method the tetragonal cell has distorted with the cell's own period, and only 13 to 33% of the Hf and Zr that could have eight bonds keep them. That can halve its permittivity."]}, "run_times": ["one phase's search with PET-MAD, and its r²SCAN+rVV10 relaxations in our DFT code, 3 runs (96 atoms): 246 to 544 s each on 4 vCPUs (AMD EPYC).", "one phase's search with PET-MAD, and its r²SCAN+rVV10 relaxations in our DFT code, 3 runs (96 atoms): 341 to 500 s each on 8 vCPUs (AMD EPYC).", "one phase's r²SCAN+rVV10 relaxations in our DFT code as a clamped film, with starts and steps from PET-MAD, 3 runs (96 atoms): 382 to 668 s each on 8 vCPUs (AMD EPYC).", "r²SCAN+rVV10 relaxations and responses to fields and strains, for 3 phases, in our DFT code (96 atoms): 4,219 s on 16 vCPUs (Intel Xeon).", "the phases relaxed again in r²SCAN, in our DFT code, with steps from PET-MAD (96 atoms): 758 s on 8 vCPUs (AMD EPYC).", "r²SCAN relaxations and responses to fields and strains, for 2 phases, in our DFT code (96 atoms): 1,738 s on 16 vCPUs (AMD EPYC).", "the phases relaxed again in PBEsol, in our DFT code, with steps from PET-MAD (96 atoms): 358 s on 8 vCPUs (AMD EPYC).", "PBEsol relaxations and responses to fields and strains, for 3 phases, in our DFT code (96 atoms): 1,780 s on 16 vCPUs (AMD EPYC).", "the phases relaxed again in LDA, in our DFT code, with steps from PET-MAD (96 atoms): 348 s on 8 vCPUs (AMD EPYC).", "LDA relaxations and responses to fields and strains, for 3 phases, in our DFT code (96 atoms): 1,167 s on 16 vCPUs (AMD EPYC).", "HSE06 single points in our DFT code, with a search for lower electronic states (96 atoms): 29 s on one H200."]}